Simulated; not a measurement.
{"formula": "Li6BiP", "space_group": "R-3m", "property": "relaxed structure and formation energy", "method": {"name": "r²SCAN", "program": "our DFT code", "known_error": "On compounds other than oxides and halides in our tests, it missed measured formation enthalpies by 0.06 eV per atom and volumes by 1.6% on average. Its competing phases and elements may have used any of our builds. Put on one zero, their energies agreed within 0.13 meV per atom in nine of ten, but about one magnetic run in fifty ended in another state."}, "notes": ["A learned potential took the relaxation's first steps, and DFT finished it. No distortion of lower symmetry was looked for, except any that an order of spins or orbitals brings, so the crystal may be unstable against one.", "The values with spin–orbit coupling rest on a further run, with no atom moved. All the others leave it out. In our tests on six compounds, our DFT code and VASP differed by 0.01 eV per atom on average in the coupling's effect on the formation energy.", "The hull is built from a list of measured and predicted phases of these elements, in the same method. Most of those were relaxed by a learned potential and then loosely by DFT, which in a few left the potential's cell as it was.", "Without spin–orbit coupling, which lowers free atoms of Tl, Pb, Bi and Po, the cohesive energy is too high.", "A label such as Li1 counts that element's sites, in the structure's order.", "The formation energy is relative to bcc Li, rhombohedral Bi and black P (measured enthalpies usually start from red P or else from white P, which lies higher).", "Our list of phases has no other structure of this formula, so none was compared.", "Without spin–orbit coupling, the gap in r²SCAN of a compound of Pb, Bi or Po can be far wider than the real one, as it is in PbTe and Bi₂Te₃.", "With spin–orbit coupling a gap in r²SCAN is usually too narrow, so it needn't be nearer the real one than the gap without."], "structure": {"cell": {"a": 4.493, "c": 21.924}, "sites": [["Li", "6c", 0, 0, 0.1327], ["Li", "6c", 0, 0, 0.2562], ["Li", "6c", 0, 0, 0.3855], ["Bi", "3a", 0, 0, 0], ["P", "3b", 0, 0, 0.5]], "relaxed_in": "r²SCAN", "before_relaxation": {"source": "a calculated one from the Alexandria database", "space_group": "R-3m", "cell": {"a": 4.51, "c": 22.024}, "sites": [["Li", "6c", 0, 0, 0.1327], ["Li", "6c", 0, 0, 0.2554], ["Li", "6c", 0, 0, 0.3858], ["Bi", "3a", 0, 0, 0], ["P", "3b", 0, 0, 0.5]]}}, "values": {"formation_energy_eV_per_atom": -0.655, "energy_above_hull_meV_per_atom": 60, "cohesive_energy_eV_per_atom": 2.55, "band_gap_eV": 0.95, "gap_is_direct": false, "least_direct_gap_eV": 1.83, "density_g_per_cm3": 3.66, "volume_Å3_per_atom": 15.97, "magnetic_order": "none", "formation_energy_with_spin_orbit_eV_per_atom": -0.643, "band_gap_with_spin_orbit_eV": 0.39, "least_direct_gap_with_spin_orbit_eV": 1.42, "dimensions_of_bonding": 3, "is_polar": false, "nearest_neighbours_Å": {"Li–P": 2.51, "Li–Li": 2.65, "Li–Bi": 2.84}, "neighbours": {"Li1": "3 P at 2.70 Å, 4 Li (1 at 2.71 and 3 at 2.87 Å) and 1 Bi at 2.91 Å", "Li2": "8 Li at 2.65 to 2.87 Å and 3 Bi at 3.10 Å", "Li3": "1 P at 2.51 Å, 4 Li (3 at 2.65 and 1 at 2.84 Å) and 3 Bi at 2.84 Å", "Bi": "14 Li (6 at 2.84, 2 at 2.91 and 6 at 3.10 Å)", "P": "8 Li (2 at 2.51 and 6 at 2.70 Å) [PLi₈ cube]"}, "lowest_mixture_of_other_formulas": [{"formula": "Li3Bi", "space_group": "P6_3/mmc", "share_of_atoms": 0.5, "formation_energy_eV_per_atom": -0.631, "structure_is_from": "the Materials Project"}, {"formula": "Li3P", "space_group": "P6_3/mmc", "share_of_atoms": 0.5, "formation_energy_eV_per_atom": -0.799, "structure_is_from": "the Materials Project"}], "energy_above_that_mixture_meV_per_atom": 60}, "notes_on_the_results": {"notes": ["Through its 3 P, Li1 shares edges with 3 Li, and corners with 15 Li (Li–P–Li 74 to 180°). Through its 1 P, Li3 shares corners with 7 Li (Li–P–Li 74 to 180°). That count leaves out Bi.", "No moments survive from a start with parallel spins.", "The band gap is indirect, from Γ to the zone-boundary point k = (0, 0.5, 1). The least direct gap lies at the zone-boundary point k = (0, 0.5, 1). Here k is in the reciprocal axes of the conventional cell."]}, "run_times": {"relaxation_and_ground_state": ["The learned potential PET-MAD, first guess at the structure, which DFT may not use (8 atoms): 14 s on 4 vCPUs (Intel Xeon).", "Our DFT code, r²SCAN single point, 3 runs (8 atoms): from 4 s (49 k-points) to 12 s (75 k-points, spin-polarised) on 4 vCPUs (Intel Xeon), summing to 24 s.", "Our DFT code, r²SCAN relaxation (8 atoms, 75 k-points, 6 steps): 9 s on 4 vCPUs (Intel Xeon).", "Our DFT code, r²SCAN single point with band energies, 2 runs (8 atoms, 108 k-points): 5 s (bands at 8 k-points) and 8 s (bands at 69 k-points) on 4 vCPUs (Intel Xeon).", "Our DFT code, r²SCAN+SOC single point with band energies (8 atoms, 49 k-points, bands at 9 k-points): 11 s on 4 vCPUs (Intel Xeon).", "Our DFT code, r²SCAN+SOC single point with band energies (8 atoms, 49 k-points, with a search for the band edges over many further k-points): 3 s on 16 vCPUs (Intel Xeon).", "Together these used 5.5 vCPU-minutes."]}}